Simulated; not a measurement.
{"formula": "Tl3CeF7", "space_group": "Cm", "property": "refractive index and optical absorption", "method": {"name": "r²SCAN by independent particles, moved to HSE06's gap, without excitons, local fields, phonons or spin–orbit coupling", "program": "dft", "known_error": "In our tests on 54 crystals with direct gaps over 1.2 eV, it missed the refractive index measured below the gap by 3% on average, while Abbe numbers were about a quarter too high, and absorption near the edge was often only half the measured."}, "notes": ["If p, d or f levels of Tl form a band edge, spin–orbit coupling mixes them, which can brighten a weak or forbidden transition, though not one that parity forbids, and can shrink the spread between polarisations. r²SCAN misplaces the f levels of Ce, so the transitions from or to them are unreliable.", "The onsets share the error of HSE06's gap. In our three tests on gaps that end in an empty f level, HSE06 without spin–orbit coupling lay 0 to 1.1 eV above the measured optical gap.", "In our tests on five halides of Tl or Pb, HSE06's gap with the coupling was 0.4 to 1.0 eV narrower than the measured one.", "Coordinates of k are in the reciprocal axes of the conventional cell.", "The remaining notes are on the crystal's structure and ground state.", "Without spin–orbit coupling, the gap in r²SCAN of a halide of Tl or Pb is typically about 10% too narrow.", "With spin–orbit coupling a gap in r²SCAN is usually too narrow, so it needn't be nearer the real one than the gap without."], "caution": "Some of these results are doubtful; see the notes after them.", "values": {"refractive_index_at_long_wavelengths": 1.81, "electronic_permittivity": 3.29, "refractive_index_at_589_nm": 1.89, "refractive_index_at_589_nm_by_polarisation": {"at 17° from a": 1.86, "along b": 1.89, "at 11° from c": 1.92}, "birefringence_at_long_wavelengths": 0.049, "birefringence_at_589_nm": 0.063, "abbe_number": 11, "onset_of_direct_absorption_at_1_per_μm_eV": 2.96, "onset_above_band_gap_eV": 0.03, "onset_of_direct_absorption_at_10_per_μm_eV": 3.14, "direct_absorption_at_589_nm_per_μm": 0, "efficiency_of_an_ideal_solar_cell_0.5_μm_thick_by_direct_absorption_percent": 5.0}, "structure": {"cell": {"a": 8.469, "b": 8.418, "c": 7.039, "beta": 118.34}, "sites": [["Tl", "2a", 0, 0, 0], ["Tl", "4b", 0.0114, 0.2478, 0.4747], ["Ce", "2a", 0.4594, 0, 0.9393], ["F", "2a", 0.1537, 0, 0.7662], ["F", "2a", 0.3745, 0, 0.1943], ["F", "2a", 0.6051, 0, 0.7441], ["F", "4b", 0.1483, 0.326, 0.1605], ["F", "4b", 0.3731, 0.2278, 0.7479]], "relaxed_in": "r²SCAN", "starting_structure": "a calculated one from the Alexandria database"}, "ground_state": {"method": "r²SCAN", "program": "dft", "energy_above_hull_meV_per_atom": 0, "magnetic_order": "none"}, "notes_on_the_results": {"notes": ["Every transition is moved up by 1.09 eV, which makes the least direct gap 2.94 eV, as in HSE06. That is also its band gap, to within 0.02 eV.", "The transition across r²SCAN's least direct gap, at the zone-boundary point k = (0.5, 0.5, 0), is forbidden or nearly so: its Kane energy 2|p|²/m is under 0.01 eV. No transition at that point up to 3.0 eV higher has a mean Kane energy of 1 eV.", "Some polarisation reaches 1 per μm at 2.94 eV, and at 3.04 eV all of them do, a spread of 0.10 eV. The first polarisation lies at 48° from c and the last at 13° from a, 83° apart.", "Up to 10 eV, the mean ε₂, smoothed by 0.1 eV, has 5 peaks, of which the lowest in energy and the most prominent are 2.2 at 3.3 eV, 1.2 at 5.1 eV, 3.7 at 6.3 eV and 3.1 at 7.6 eV.", "Sunlight (AM1.5G) offers 2.3 mA/cm² above the band gap of 2.92 eV, of which a film 500 nm thick on a mirror, with no reflection at its front, absorbs 2.1. With only the radiative loss of a perfect absorber with that gap, a film's efficiency would be 5.0%.", "Spin–orbit coupling, which is left out, narrows the least direct gap by 0.14 eV, and may move the onsets by as much."]}, "run_times": {"this_property": ["HSE06 single point with band energies (11 atoms, 45 k-points, bands at 5 k-points): 2.8 min on 16 vCPUs (Intel Xeon).", "r²SCAN single point with independent-particle optics (11 atoms, 80 k-points, 105 bands, k·p interpolation between the k-points): 81 s on 4 vCPUs (Intel Xeon).", "r²SCAN single point with independent-particle optics (11 atoms, 80 k-points, 1 k-point for the optics, 31 empty bands): 42 s on 4 vCPUs (Intel Xeon).", "Together these used 54 vCPU-minutes."]}}